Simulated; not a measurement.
{"formula": "C14H19NO", "space_group": "P2_1", "property": "refractive index and optical absorption", "method": {"name": "r²SCAN+rVV10 by independent particles, moved to HSE06's gap, without excitons, local fields, phonons or spin–orbit coupling", "program": "dft", "known_error": "In our tests on three crystals of molecules or rare-gas atoms the refractive index was 6 to 9% too high, partly because their relaxed cells are denser than the measured ones."}, "notes": ["Local fields, which are strong in a molecule or a molecular ion, would lower the index most along its bonds, and can halve the birefringence, though they hardly changed a carbonate's.", "The onsets rest on HSE06's gap, which is too narrow in such crystals, and leave out excitons, which lower a real edge and so take back much of that error, or reverse it. In our two tests, that gap lay 0.3 and 0.4 eV above the measured edge of absorption.", "Coordinates of k are in the reciprocal axes of the conventional cell.", "The remaining notes are on the crystal's structure and ground state.", "In a crystal of molecules, the gap in r²SCAN+rVV10 was typically 35 to 45% narrower than by G₀W₀ in our tests."], "structure": {"cell": {"a": 4.914, "b": 11.476, "c": 10.573, "beta": 102.87}, "sites": [["C", "2a", -0.0061, -0.002, 0.1972], ["C", "2a", 0.0257, 0.6139, 0.2515], ["C", "2a", 0.0552, 0.5856, 0.7176], ["C", "2a", 0.119, 0.5902, 0.0239], ["C", "2a", 0.1122, 0.0833, 0.4072], ["C", "2a", 0.1778, 0.4889, 0.9389], ["C", "2a", 0.2118, 0.7542, 0.8709], ["C", "2a", 0.1972, 0.5598, 0.1666], ["C", "2a", 0.2768, 0.6776, 0.7611], ["C", "2a", 0.282, 0.7016, 0.0066], ["C", "2a", 0.3196, 0.7557, 0.6507], ["C", "2a", 0.3202, 0, 0.4425], ["C", "2a", 0.3611, 0.9198, 0.35], ["C", "2a", 0.409, 0.3316, 0.6218], ["H", "2a", 0.0094, 0.2794, 0.1554], ["H", "2a", -0.0095, 0.7064, 0.2287], ["H", "2a", 0.1048, 0.1106, 1.0012], ["H", "2a", 0.0825, 0.1474, 0.4779], ["H", "2a", 0.1395, 0.8128, 0.6171], ["H", "2a", 0.1263, 0.6023, 0.3534], ["H", "2a", 0.1265, 0.4063, 0.9793], ["H", "2a", 0.1788, 0.0711, 0.768], ["H", "2a", 0.2494, 0.7678, 0.0763], ["H", "2a", 0.3323, 0.8349, 0.874], ["H", "2a", 0.2568, 0.3494, 0.6805], ["H", "2a", 0.3014, 0.334, 0.5199], ["H", "2a", 0.3542, 0.7053, 0.5682], ["H", "2a", 0.4011, 0.4867, 0.9395], ["H", "2a", 0.4752, 0.6322, 0.8001], ["H", "2a", 0.4478, 0.9974, 0.5405], ["H", "2a", 0.4996, 0.8121, 0.6843], ["H", "2a", 0.505, 0.6798, 0.0321], ["H", "2a", 0.4893, 0.2437, 0.6461], ["O", "2a", 0.3947, 0.4962, 0.21], ["N", "2a", 0.1974, 0.9189, 0.2302]], "relaxed_in": "r²SCAN+rVV10", "starting_structure": "a measured one from the Crystallography Open Database"}, "values": {"refractive_index_at_long_wavelengths": 1.68, "electronic_permittivity": 2.81, "refractive_index_at_589_nm": 1.7, "refractive_index_at_589_nm_by_polarisation": {"at 30° from a": 1.65, "along b": 1.68, "at 43° from c": 1.78}, "birefringence_at_long_wavelengths": 0.115, "birefringence_at_589_nm": 0.129, "abbe_number": 34, "onset_of_direct_absorption_at_1_per_μm_eV": 4.99, "onset_above_band_gap_eV": 0.07, "onset_of_direct_absorption_at_10_per_μm_eV": 5.13, "direct_absorption_at_589_nm_per_μm": 0, "efficiency_of_an_ideal_solar_cell_0.5_μm_thick_by_direct_absorption_percent": 0.0}, "ground_state": {"method": "r²SCAN+rVV10", "program": "dft", "energy_above_hull_meV_per_atom": 115, "magnetic_order": "none"}, "notes_on_the_results": {"notes": ["Every transition is moved up by 0.99 eV, which makes the least direct gap 4.98 eV, as in HSE06. The band gap in HSE06 is 4.92 eV, and without phonons nothing is absorbed between the two.", "The transition across r²SCAN+rVV10's least direct gap, at the zone-boundary point k = (0.5, 0, 0), is weak: its Kane energy 2|p|²/m is 0.09 eV, as a mean over polarisations. That is summed over the 2 transitions within about 0.03 eV of the lowest. The first transition at that point whose mean Kane energy is 1 eV or more lies 0.82 eV higher.", "The polarisations' onsets lie close together: their spread, from where one reaches 1 per μm to where all do, is 0.05 eV.", "Up to 12 eV, the mean ε₂, smoothed by 0.1 eV, has 7 peaks, of which the lowest in energy and the most prominent are 1.9 at 5.3 eV, 2.1 at 5.8 eV, 1.8 at 6.4 eV and 2.5 at 7.1 eV.", "The remaining notes are on the crystal's structure and ground state.", "Its volume ends 5% smaller than in the measured structure from which it began. The calculation leaves out thermal and zero-point expansion."]}, "run_times": {"this_property": ["HSE06 single point with band energies (70 atoms, 12 k-points, bands at 7 k-points): 50 s on 16 vCPUs (Intel Xeon).", "r²SCAN+rVV10 single point with independent-particle optics (70 atoms, 36 k-points, 18-point k-mesh for the optics, 239 bands, k·p interpolation between the k-points): 28 s on 16 vCPUs (AMD EPYC).", "r²SCAN+rVV10 single point with independent-particle optics (70 atoms, 36 k-points, 1 k-point for the optics, 100 empty bands): 21 s on 16 vCPUs (AMD EPYC).", "Together these used 26 vCPU-minutes."]}}